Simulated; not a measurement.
{"formula": "Ra2SrIrO6", "space_group": "Fm-3m", "property": "band gap", "method": {"name": "HSE06, without phonons or spin–orbit coupling", "program": "dft", "known_error": "In our one test on a magnet of a 4d or 5d metal HSE06's gap was about 2 eV wider than the measured one, and in 44 magnetic insulators of 3d metals it missed by 0.7 eV on average."}, "notes": ["Whether the gap is direct is judged in the zone of the magnetic cell, which is twice as large as the crystal's primitive cell and folds its bands.", "Spin–orbit coupling, which is left out, may change this gap.", "The remaining notes are on the crystal's structure and ground state.", "Nearly all the compounds of Ra from which the hull is built are copies of like elements' compounds, so a missing competing phase is likelier than usual.", "The magnetic orders were compared without spin–orbit coupling, which is strong on Ir, and can change which is lowest.", "r²SCAN can choose the wrong magnetic order, or give one to a crystal that really has none."], "values": {"band_gap_eV": 1.84, "gap_type": "indirect", "least_direct_gap_eV": 1.9, "band_gap_with_spin_orbit_eV": null}, "structure": {"cell": {"a": 8.653}, "sites": [["Ra", "8c", 0.25, 0.25, 0.25], ["Sr", "4a", 0, 0, 0], ["Ir", "4b", 0.5, 0.5, 0.5], ["O", "24e", 0.2768, 0, 0]], "relaxed_in": "r²SCAN", "starting_structure": "a guess, made by putting other elements into another crystal's structure, with its cell estimated from like compounds, by learned potentials and a fit to DFT's volumes"}, "ground_state": {"method": "r²SCAN", "program": "dft", "energy_above_hull_meV_per_atom": 0, "band_gap_eV": 0.67, "band_gap_with_spin_orbit_eV": 0.66, "magnetic_order": "antiferromagnetic"}, "notes_on_the_results": {"notes": ["HSE06 with spin–orbit coupling isn't set up here for magnets. The change that the coupling makes in r²SCAN would leave a gap of 1.83 eV, but what it does to this partly filled shell there needn't hold in HSE06."]}, "run_times": {"this_property": ["HSE06 single point with band energies (20 atoms, 18 k-points, bands at 4 k-points, spin-polarised): 17 s on 32 vCPUs (AMD EPYC)."]}}